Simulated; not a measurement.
{"formula": "BeSnAsP", "space_group": "Cc", "property": "relaxed structure and formation energy", "method": {"name": "r²SCAN", "program": "dft", "known_error": "On compounds other than oxides and halides in our tests, it missed measured formation enthalpies by 0.06 eV per atom and volumes by 1.6% on average. Its competing phases and elements may have used any of our builds. Put on one zero, their energies agreed within 0.13 meV per atom in nine of ten, but about one magnetic run in fifty ended in another state."}, "notes": ["A learned potential took the relaxation's first steps, and DFT finished it. No distortion of lower symmetry was looked for, except any that an order of spins or orbitals brings, so the crystal may be unstable against one.", "The values with spin–orbit coupling rest on a further run, with no atom moved. All the others leave it out.", "The hull is built from a list of measured and predicted phases of these elements, in the same method. Most of those were relaxed by a learned potential and then loosely by DFT, which in a few left the potential's cell as it was.", "Our list of phases has no other structure of this formula, so none was compared."], "values": {"formation_energy_eV_per_atom": -0.271, "energy_above_hull_meV_per_atom": 5, "cohesive_energy_eV_per_atom": 3.6, "band_gap_eV": 1.01, "gap_is_direct": false, "least_direct_gap_eV": 1.21, "density_g_per_cm3": 4.61, "volume_Å3_per_atom": 21.02, "magnetic_order": "none", "formation_energy_with_spin_orbit_eV_per_atom": -0.27, "band_gap_with_spin_orbit_eV": 0.96, "least_direct_gap_with_spin_orbit_eV": 1.16, "dimensions_of_bonding": 3, "is_polar": true, "nearest_neighbours_Å": {"Be–P": 2.19, "Be–As": 2.28, "Sn–P": 2.53}, "neighbours": {"Be": "2 P at 2.19 and 2.20 Å and 2 As at 2.28 Å [BeP₂As₂ tetrahedron, angles 103 to 116°]", "Sn": "2 P at 2.53 Å and 2 As at 2.60 Å [SnP₂As₂ tetrahedron, angles 105 to 115°]", "As": "2 Be at 2.28 Å (121° apart) and 2 Sn at 2.60 Å", "P": "2 Be at 2.19 and 2.20 Å (122° apart) and 2 Sn at 2.53 Å"}, "shortest_distances_of_other_pairs_Å": {"Be–Sn": 3.8, "Be–Be": 3.83, "Sn–Sn": 3.88}, "lowest_mixture_of_other_formulas": [{"formula": "BeSnAs2", "space_group": "I-42d", "share_of_atoms": 0.5, "formation_energy_eV_per_atom": -0.252, "structure_is_from": "the Materials Project"}, {"formula": "BeP2", "space_group": "C2/c", "share_of_atoms": 0.375, "formation_energy_eV_per_atom": -0.401, "structure_is_from": "the Materials Project"}, {"formula": "Sn", "share_of_atoms": 0.125}], "energy_above_that_mixture_meV_per_atom": 5}, "structure": {"cell": {"a": 7.8, "b": 7.793, "c": 6.754, "beta": 125}, "sites": [["Be", "4a", 0, 0.1161, 0], ["Sn", "4a", 0.0118, 0.3711, 0.4994], ["As", "4a", 0.354, 0.152, 0.2493], ["P", "4a", 0.406, 0.4002, 0.7498]], "relaxed_in": "r²SCAN", "before_relaxation": {"source": "a calculated one from the Open Quantum Materials Database", "space_group": "Cc", "cell": {"a": 7.834, "b": 7.834, "c": 6.792, "beta": 124.91}, "sites": [["Be", "4a", 0, 0.1158, 0], ["Sn", "4a", 0.0135, 0.37, 0.5], ["As", "4a", 0.353, 0.1531, 0.2498], ["P", "4a", 0.4088, 0.4023, 0.7502]]}}, "notes_on_the_results": {"notes": ["Through its 2 As and 2 P, Be shares corners with 4 Be (Be–P/As–Be 121 to 122°) and 8 Sn. Through its 2 As and 2 P, Sn shares corners with 8 Be and 4 Sn (Sn–P/As–Sn 98 to 100°).", "The formation energy is relative to hcp Be, grey Sn, black As (not its usual form) and black P (measured enthalpies usually start from red P or else from white P, which lies higher).", "No moments survive from a start with parallel spins.", "The band gap is indirect, from Γ to a point near k = (0.01, 0, 0.35). The least direct gap lies at a point near k = (0.02, 0, −0.06). Here k is in the reciprocal axes of the conventional cell.", "At its size, the gap in r²SCAN is typically 20 to 40% too narrow, by our tests, and can be under half the real one."]}, "run_times": {"relaxation_and_ground_state": ["The learned potential PET-MAD, first guess at the structure, which DFT may not use (8 atoms): 15 s on 4 vCPUs (Intel Xeon).", "r²SCAN single point, 3 runs (8 atoms): from 6 s (32 k-points) to 24 s (60 k-points, spin-polarised) on 4 vCPUs (Intel Xeon), summing to 45 s.", "r²SCAN relaxation (8 atoms, 60 k-points, 5 steps): 9 s on 4 vCPUs (AMD EPYC 9R45).", "r²SCAN single point with band energies, 5 runs (8 atoms, 60 k-points): from 7 s (bands at 32 k-points) to 14 s (bands at 116 k-points) on 4 vCPUs, summing to 48 s.", "r²SCAN+SOC single point with band energies (8 atoms, 32 k-points, bands at 13 k-points): 8 s on 16 vCPUs (Intel Xeon).", "Together these used 9.9 vCPU-minutes."]}}